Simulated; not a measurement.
{"formula": "Sr2InRhO6", "space_group": "P2_1/c", "property": "band gap", "method": {"name": "HSE06, without phonons or spin–orbit coupling", "program": "dft", "known_error": "In our one test on a magnet of a 4d or 5d metal HSE06's gap was about 2 eV wider than the measured one, and in 44 magnetic insulators of 3d metals it missed by 0.7 eV on average."}, "notes": ["Whether the gap is direct is judged in the zone of the magnetic cell, which is twice as large as the crystal's primitive cell and folds its bands.", "HSE06 with spin–orbit coupling isn't set up here for magnets.", "Spin–orbit coupling, which is left out, may change this gap.", "The remaining notes are on the crystal's structure and ground state.", "r²SCAN can choose the wrong magnetic order, or give one to a crystal that really has none."], "caution": "Some of these results are doubtful; see the notes after them.", "values": {"band_gap_eV": 1.47, "gap_type": "indirect", "least_direct_gap_eV": 1.51, "band_gap_with_spin_orbit_eV": null}, "structure": {"cell": {"a": 5.674, "b": 5.7, "c": 9.81, "beta": 124.75}, "sites": [["Sr", "4e", 0.2566, 0.0327, 0.751], ["In", "2a", 0, 0, 0], ["Rh", "2d", 0.5, 0, 0.5], ["O", "4e", 0.1887, 0.0186, 0.2592], ["O", "4e", 0.2673, 0.702, 0.0336], ["O", "4e", 0.3356, 0.2235, 0.0413]], "relaxed_in": "r²SCAN", "starting_structure": "a calculated one from the Alexandria database"}, "ground_state": {"method": "r²SCAN", "program": "dft", "energy_above_hull_meV_per_atom": 0, "band_gap_eV": 0.17, "magnetic_order": "antiferromagnetic", "kind_of_order_is_decided_in_this_method": false}, "notes_on_the_results": {"notes": ["HSE06 can hold up moments and open a false gap in a compound of a 4d or 5d metal that is really a metal, as many ruthenates and molybdates are.", "The remaining notes are on the crystal's structure and ground state.", "The magnetic order is undecided, since the lowest states are too close to rank with confidence.", "The ground state leaves out spin–orbit coupling, which is strong on Rh, and can change or remove the moments, and with them the order and any gap."]}, "run_times": {"this_property": ["HSE06 single point with band energies (40 atoms, 16 k-points, bands at 1 k-point, spin-polarised): 2.2 min on 32 vCPUs (AMD EPYC)."]}}